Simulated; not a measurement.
{"formula": "FeNiRh2Pt", "space_group": "P2_1/m", "property": "band gap", "method": {"name": "HSE06, without phonons or spin–orbit coupling", "program": "our DFT code", "known_error": "In our tests HSE06 closed several narrow gaps, of up to 0.3 eV, and an optical one of 0.75 eV. A zero can also be false where the real crystal has a lower symmetry."}, "notes": ["The remaining notes are on the crystal's structure and ground state.", "r²SCAN puts the magnetic metals Cr, Fe and Co too low in energy beside many of their compounds, so one that has been made can seem unstable, most of all where that element is among its competing phases.", "r²SCAN can give a metal moments that are too large, or that the real one lacks, and can choose the wrong order."], "structure": {"cell": {"a": 5.872, "b": 3.79, "c": 5.983, "beta": 89.39}, "sites": [["Fe", "2e", 0.1574, 0.25, 0.0546], ["Ni", "2e", 0.9477, 0.25, 0.6582], ["Rh", "2e", 0.5552, 0.25, 0.8514], ["Rh", "2e", 0.7729, 0.25, 0.2348], ["Pt", "2e", 0.3347, 0.25, 0.452]], "relaxed_in": "r²SCAN", "starting_structure": "a calculated one from the Alexandria database"}, "values": {"band_gap_eV": 0.0}, "ground_state": {"method": "r²SCAN", "program": "our DFT code", "energy_above_hull_meV_per_atom": 66, "band_gap_eV": 0.0, "band_gap_with_spin_orbit_eV": 0.0, "magnetic_order": "antiferromagnetic"}, "repeats": [{"of": "relaxation and ground state", "report": ["VASP relaxed FeNiRh₂Pt again in r²SCAN, from our DFT code's structure but with its own starting spins, with VASP's own PAW files and energies of the elements. Our DFT code's values are in brackets.", "It has space group P2_1/m, with a = 5.874 Å (5.872 Å), b = 3.788 Å (3.790 Å), c = 5.986 Å (5.983 Å), β = 89.36° (89.39°), and no atom shifted by more than 0.002 Å within the cell.", "Formation energy: −0.118 eV per atom (−0.119).", "Volume: 13.32 Å³ per atom (13.31).", "Gap in HSE06: 0.00 eV (0.00).", "Gap in r²SCAN: 0.00 eV (0.00).", "Net moment: 0.00 μB per formula unit (0.00).", "Largest site moment: 3.29 μB (3.29).", "Magnetism: antiferromagnetic, with no net moment. Spins are parallel out to 3.80 Å, and opposed in all of the Fe–Fe pairs at 4.49 Å and in none of the Ni–Ni pairs at 4.56 Å. The moments within atomic spheres, whose radii are about 0.4 of each atom's shortest bond and so grow with it, are Fe ±3.29, Ni ±0.93, Rh1 ±0.21, Rh2 ±0.67, Pt ±0.15 μB.", "This is the lowest state found from 14 collinear starts. On the structure relaxed from parallel spins, rougher runs with fewer k-points give the states these energies in meV per Fe or Ni atom, by the share of Fe–Fe pairs that are opposed: this order (none at 2.72 Å, all at 4.53 Å and half at 5.91 Å), −19.6; parallel, 0; none at 2.72 Å, none at 4.53 Å and half at 5.91 Å, +17.3; none at 2.72 Å, all at 4.53 Å and all at 5.91 Å, +18.0; all at 2.72 Å, all at 4.53 Å and none at 5.91 Å, +69. With each relaxed and with the full k-points, this state lies 22 meV per Fe or Ni atom below parallel spins. The list leaves out further states, from +70 up."], "run_times": {"this_calculation": ["The learned potential PET-OMat, finite-difference Hessian to precondition DFT's relaxation, 4 runs: from 8 s (10 atoms) to 11 s (20 atoms) on 4 vCPUs, summing to 39 s.", "Our DFT code, HSE06 single point with band energies (20 atoms, 4 k-points, bands at 2 k-points, spin-polarised): 72 s on 16 vCPUs (Intel Xeon)."]}}], "run_times": {"this_property": ["Our DFT code, HSE06 single point with band energies (20 atoms, 70 k-points, bands at 17 k-points, spin-polarised): 2.4 min on 32 vCPUs (Intel Xeon).", "Our DFT code, HSE06 single point (20 atoms, 70 k-points, spin-polarised): 4.3 min on 16 vCPUs (Intel Xeon).", "Together these used 2.4 vCPU-hours."]}}